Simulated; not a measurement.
{"formula": "Ag4P2S7", "space_group": "C2/c", "property": "point defect", "of": {"defect": "interstitial Ag"}, "method": {"name": "DD-RSH-CAM supercell at one k-point, with the atoms held where r²SCAN left them after a search in PBEsol, and corrected for its size", "program": "VASP 6.6.1, with our DFT code for the band gap and the permittivities, and pydefect 0.10.1 for the correction"}, "notes": ["Charges from +3 to −1 were calculated, in a supercell of 78 atoms whose images lie 10.9 Å apart. There, at one mean-value k-point, away from Γ, VASP relaxed ten defect structures with PBEsol, and then, with r²SCAN, the best at each charge that the defect held. A relaxation stops, often at its first step in the second functional, once it is predicted to gain under 4 meV more in the first or 8 meV in the second, and that gain is counted. One that runs out of steps may have up to 50 meV left. The size correction (after Kumagai and Oba) uses a static permittivity of 8.6 to 11.7 by axis.", "VASP then ran DD-RSH-CAM on three of the defect's structures and on the perfect cell, with the atoms held. Those are the states that were stable in r²SCAN or might become so, with any other spin that lay lowest in PBEsol but that neither of the two could hold, and the hybrid hasn't tested any other charge. The valence-band top is the perfect cell's highest level, moved by r²SCAN's step from its k-point to the true top, and the gap of 3.4 eV is DD-RSH-CAM's by our DFT code. DD-RSH-CAM's share of exact exchange falls from 100% at short range to 16% at long range, which is the inverse of the crystal's electronic permittivity, and is half way between at 0.4 Å.", "Where Ag has a partly filled d or f shell, its levels are less sure, since its structures and spins come from semilocal functionals, and a hybrid too can misplace such a shell.", "Only its likeliest places were calculated, so a lower one may have been missed. Only the nearest neighbours are listed, so longer bonds may be left out.", "The remaining notes are on the crystal's structure and ground state.", "r²SCAN puts Cu's and Ag's filled d levels too high, so such a compound's gap is typically 0.6 to 1.1 eV too narrow, and can close."], "structure": {"cell": {"a": 10.881, "b": 6.547, "c": 16.333, "beta": 106.73}, "sites": [["Ag", "8f", 0.0394, 0.2153, 0.0538], ["Ag", "8f", 0.2421, 0.2084, 0.662], ["P", "8f", 0.1088, 0.1779, 0.8567], ["S", "4e", 0, -0.0024, 0.25], ["S", "8f", 0.0047, 0.3654, 0.5993], ["S", "8f", 0.1731, 0.064, 0.4359], ["S", "8f", 0.2439, 0.1786, 0.1766]], "relaxed_in": "r²SCAN", "starting_structure": "a measured one from the Crystallography Open Database"}, "values": {"host_band_gap_eV": 3.4, "stable_charges": [1, -1], "transition_levels": [{"charges": "+1/-1", "above_valence_band_eV": 2.19, "below_conduction_band_eV": 1.21}]}, "ground_state": {"method": "r²SCAN", "program": "our DFT code", "energy_above_hull_meV_per_atom": 0, "magnetic_order": "none"}, "notes_on_the_results": {"notes": ["As the Fermi level rises through the gap, the defect's charge goes from +1 to −1. (+1/−1) lies 2.19 eV above the valence-band top and 1.21 eV below the conduction-band bottom. It takes more than one electron at once (negative U), and there the charge 0 lies 0.19 eV higher.", "Counting from the valence-band top, the study from r²SCAN's energies, in HSE06's gap of 2.9 eV, has (+1/−1) at 1.75 eV. That puts (+1/−1) 1.15 eV below HSE06's conduction-band bottom.", "At a charge of +1, it has 3 S at 2.41 to 2.80 Å and 1 Ag at 2.90 Å. At a charge of −1, it has 3 S at 2.44 to 2.80 Å and 2 Ag at 2.86 to 2.93 Å, and 2 S atoms have moved 0.6 to 0.8 Å off their sites."], "on_the_method": {"known_error": "This sort of defect wasn't checked systematically, but donors' levels deeper than 0.1 eV were 0.4 eV from measured ones on average, and anion vacancies' 0.2 eV."}}, "run_times": {"this_property": ["Our DFT code, r²SCAN DFPT permittivity and Born charges with their ground state (26 atoms, 32 k-points, further k-points of its own for the field's response): 53 s on 16 vCPUs (AMD EPYC).", "Our DFT code, RPA@r²SCAN dielectric matrix at one q-point with its ground state (26 atoms, 3 k-points, 2,324 empty bands, 100 eV screening cutoff): 3.2 min on 16 vCPUs (AMD EPYC).", "Our DFT code, DD-RSH-CAM single point (26 atoms, 15 k-points): 3.1 min on 16 vCPUs (AMD EPYC).", "Our DFT code, DD-RSH-CAM's screened stand-in single point with band energies (26 atoms, 15 k-points, bands at 2 k-points): 4.2 min on 16 vCPUs (AMD EPYC).", "Our DFT code, r²SCAN single point (26 atoms, 15 k-points): 15 s on 4 vCPUs (AMD EPYC).", "Our DFT code, HSE06 single point with band energies (26 atoms, 15 k-points, bands at 2 k-points): 4.5 min on 16 vCPUs (AMD EPYC).", "Our DFT code, r²SCAN single point with band energies (26 atoms, 36 k-points, bands at 4 k-points): 11 s on 16 vCPUs (AMD EPYC).", "Our DFT code, r²SCAN DFPT Γ-point phonons, permittivity and Born charges with their ground state (26 atoms, 32 k-points, further k-points of its own for the field's response): 2.5 min on 16 vCPUs (AMD EPYC).", "pydefect, finite-size charge corrections, 12 runs: 2 to 3 s each on 4 vCPUs, summing to 27 s.", "Its runs, timed or not, include those on the perfect crystal, and the semilocal search for the defect's structures."]}}